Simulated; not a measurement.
{"formula": "YAlTe2", "space_group": "Pm", "property": "relaxed structure and formation energy", "method": {"name": "r²SCAN+rVV10", "program": "dft", "known_error": "On compounds with a large volume per atom in our tests, it missed measured formation enthalpies by 0.06 eV per atom and volumes by 1.7% on average. Its competing phases and elements may have used one too. Put on one zero, their energies agreed within 0.13 meV per atom in nine of ten, but about one magnetic run in fifty ended in another state."}, "notes": ["A learned potential took the relaxation's first steps, and DFT finished it. No distortion of lower symmetry was looked for, except any that an order of spins or orbitals brings, so the crystal may be unstable against one.", "The hull is built from a list of measured and predicted phases of these elements, in the same method. Most of those were relaxed by a learned potential and then loosely by DFT, which in a few left the potential's cell as it was.", "In our tests the cohesive energies of 22 transition metals missed by 0.4 eV per atom on average, and a compound carries its elements' errors in proportion.", "A label such as Te1 counts that element's sites, in the structure's order.", "The formation energy is relative to hcp Y (ferromagnetic in r²SCAN+rVV10, unlike the real metal; the moments lower that metal by about 40 meV per Y atom), fcc Al and trigonal Te.", "Our list of phases has no other structure of this formula, so none was compared."], "caution": "Some of these results are doubtful; see the notes after them.", "structure": {"cell": {"a": 4.261, "b": 4.252, "c": 6.21, "beta": 109.81}, "sites": [["Y", "1a", 0, 0, 0], ["Al", "1b", 0.2663, 0.5, 0.384], ["Te", "1a", 0.715, 0, 0.4076], ["Te", "1b", 0.4199, 0.5, 0.8376]], "relaxed_in": "r²SCAN+rVV10", "before_relaxation": {"source": "a calculated one from the Alexandria database", "space_group": "Pm", "cell": {"a": 4.256, "b": 4.301, "c": 6.231, "beta": 109.8}, "sites": [["Y", "1a", 0, 0, 0], ["Al", "1b", 0.2432, 0.5, 0.3807], ["Te", "1a", 0.7127, 0, 0.4087], ["Te", "1b", 0.4205, 0.5, 0.8393]]}}, "values": {"formation_energy_eV_per_atom": -1.079, "energy_above_hull_meV_per_atom": 85, "cohesive_energy_eV_per_atom": 4.35, "band_gap_eV": 0.08, "gap_is_direct": false, "least_direct_gap_eV": 0.15, "density_g_per_cm3": 5.82, "volume_Å3_per_atom": 26.46, "magnetic_order": "none", "formation_energy_with_spin_orbit_eV_per_atom": -1.07, "band_gap_with_spin_orbit_eV": 0.0, "states_at_fermi_level_with_spin_orbit_per_eV_per_atom": 0.001, "dimensions_of_bonding": 3, "is_polar": true, "nearest_neighbours_Å": {"Al–Te": 2.67, "Y–Al": 3.11}, "neighbours": {"Y": "2 Al at 3.11 Å and 7 Te (5 at 3.16, 1 at 3.23 and 1 at 3.46 Å)", "Al": "5 Te (1 at 2.67, 2 at 2.83 and 2 at 3.21 Å) and 2 Y at 3.11 Å [1 more Te at 3.67 Å]", "Te1": "4 Al (2 at 2.83 and 2 at 3.21 Å) and 3 Y (1 at 3.16, 1 at 3.23 and 1 at 3.46 Å)", "Te2": "1 Al at 2.67 Å and 4 Y at 3.16 Å"}, "lowest_mixture_of_other_formulas": [{"formula": "Y2Te3", "space_group": "Fddd", "share_of_atoms": 0.625, "formation_energy_eV_per_atom": -1.685, "structure_is_from": "the Materials Project"}, {"formula": "Al7Te10", "space_group": "R32", "share_of_atoms": 0.212, "formation_energy_eV_per_atom": -0.52, "structure_is_from": "the Materials Project"}, {"formula": "Al", "share_of_atoms": 0.163}], "energy_above_that_mixture_meV_per_atom": 85}, "notes_on_the_results": {"notes": ["The values with spin–orbit coupling rest on a further run, with no atom moved. All the others leave it out. The states at the Fermi level that it has with the coupling are averaged over about 0.1 eV, and the mesh of k-points doesn't resolve so few.", "With a gap as narrow as this crystal's, r²SCAN+rVV10 can put the wrong valley lowest, as it does in Ge.", "Through its 7 Te, Y shares faces with 2 Y, edges with 2 Y and 6 Al, and corners with 8 Y and 4 Al. Through its 5 Te, Al shares edges with 6 Y and 4 Al, and corners with 4 Y and 4 Al (Al–Te–Al 171°).", "No moments survive from a start with parallel spins.", "The band gap is indirect, from a point near k = (0.45, 0, −0.26) to the zone-boundary point k = (0.5, 0, −0.5). At their nearest, the two edges' k-points lie 0.24 Å⁻¹ apart. The least direct gap lies at a point near k = (0.45, 0, −0.28). Here k is in the reciprocal axes of the conventional cell.", "With spin–orbit coupling any gap is at most 0.01 eV.", "In r²SCAN+rVV10, a gap as narrow as this crystal's is often half the real one, or less."]}, "run_times": {"relaxation_and_ground_state": ["The learned potential PET-MAD, first guess at the structure, which DFT may not use (4 atoms): 18 s on 4 vCPUs (AMD EPYC).", "r²SCAN+rVV10 single point, 6 runs (4 atoms): from 6 s (120 k-points, light settings) to 14 s (432 k-points) on 4 vCPUs (AMD EPYC), summing to 60 s.", "r²SCAN+rVV10 relaxation (4 atoms, 180 k-points, 8 steps): 23 s on 4 vCPUs (AMD EPYC).", "r²SCAN+rVV10 single point with band energies (4 atoms, 216 k-points, bands at 342 k-points): 9 s on 16 vCPUs (AMD EPYC).", "r²SCAN+rVV10 single point with band energies, 3 runs (4 atoms, 216 k-points): from 9 s (bands at 11 k-points) to 18 s (bands at 57 k-points) on 4 vCPUs (AMD EPYC), summing to 38 s.", "r²SCAN+rVV10+SOC single point with band energies (4 atoms, 120 k-points, bands at 15 k-points): 8 s on 16 vCPUs (AMD EPYC).", "r²SCAN+rVV10+SOC single point with density of states (4 atoms, 1,400 k-points): 77 s on 16 vCPUs (AMD EPYC).", "Together these used 34 vCPU-minutes."]}}